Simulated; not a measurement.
{"formula": "Sc5Ru4Au", "space_group": "P4/mmm", "property": "Bader charges", "method": {"name": "r²SCAN, with Bader's analysis of the density", "program": "our DFT code", "known_error": "In our tests on over 100 crystals, our DFT code's and VASP's mean charges of an element differed by 0.01 e in the median, and by about 0.3 e at most, in perchlorates, where our DFT code's match a calculation with all the electrons."}, "notes": ["A Bader charge is not an oxidation state: in a salt it's usually smaller, and in an alloy it also counts how the atoms share the space.", "Our own script averages the atoms' charges, and gives any maximum of the density on a bond between two like atoms of a non-metal or metalloid to those atoms.", "Electrons between the atoms, as in an electride, count as an atom's unless the density has a maximum there.", "The values leave out spin–orbit coupling."], "values": {"mean_charges_e": {"Sc": 1.51, "Ru": -1.54, "Au": -1.36}, "mean_basin_volumes_Å3": {"Sc": 10.2, "Ru": 23.0, "Au": 25.4}}, "structure": {"cell": {"a": 3.232, "c": 16.122}, "sites": [["Sc", "1a", 0, 0, 0], ["Sc", "2g", 0, 0, 0.195], ["Sc", "2g", 0, 0, 0.3875], ["Ru", "2h", 0.5, 0.5, 0.0993], ["Ru", "2h", 0.5, 0.5, 0.2984], ["Au", "1d", 0.5, 0.5, 0.5]], "relaxed_in": "r²SCAN", "starting_structure": "a calculated one from the Open Quantum Materials Database"}, "ground_state": {"method": "r²SCAN", "program": "our DFT code", "energy_above_hull_meV_per_atom": 5, "magnetic_order": "none"}, "run_times": {"this_property": ["Our DFT code, r²SCAN single point with Bader charges (10 atoms, 512 k-points): 31 s on 4 vCPUs (AMD EPYC)."]}}